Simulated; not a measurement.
{"formula": "Ta2VCr3", "space_group": "R-3m", "property": "plasma frequency and Fermi velocity", "method": {"name": "r²SCAN", "program": "The DFT code and BoltzTraP2 26.3.1", "known_error": "In our tests on 28 metals, its plasma frequencies missed the measured ones by 13% in the median and were mostly too high, most of all in the magnets Fe and FeSn, at 1.7 and 2.6 times the measured."}, "notes": ["BoltzTraP2 interpolated the bands from 264 irreducible k-points. The sums over the Fermi surface are at 300 K, without spin–orbit coupling. The plasma frequency is Drude's, unscreened. All electrons are taken to have one mean free path λ, which isn't calculated. Correlations that make electrons heavier are left out.", "The remaining notes are on the crystal's structure and ground state.", "r²SCAN puts the magnetic metals Cr, Fe and Co too low in energy beside many of their compounds, so one that has been made can seem unstable, most of all where that element is among its competing phases."], "values": {"plasma_frequency_eV": 4.49, "rms_fermi_velocity_1e5_m_per_s": 4.41, "resistivity_times_mean_free_path_1e-16_ohm_m2": 11.1, "lowest_plasma_frequency_eV": 4.36, "highest_plasma_frequency_eV": 4.56, "resistivity_times_mean_free_path_along_best_axis_1e-16_ohm_m2": 11.0, "resistivity_times_mean_free_path_along_worst_axis_1e-16_ohm_m2": 11.4}, "structure": {"cell": {"a": 4.89, "c": 12.13}, "sites": [["Ta", "6c", 0, 0, 0.376], ["V", "3a", 0, 0, 0], ["Cr", "9d", 0.5, 0, 0.5]], "relaxed_in": "r²SCAN", "starting_structure": "a calculated one from the Alexandria database"}, "ground_state": {"method": "r²SCAN", "program": "dft", "energy_above_hull_meV_per_atom": 21, "magnetic_order": "none"}, "notes_on_the_results": {"notes": ["The plasma frequency is 4.56 eV in the ab plane and 4.36 along c, with a root mean square of 4.49. On their own k-mesh, these sums have 0.55 states per eV and atom at the Fermi level.", "The resistivity times λ is 11.0 × 10⁻¹⁶ Ω m² in the ab plane and 11.4 along c, with a harmonic mean of 11.1."]}, "run_times": {"this_property": ["r²SCAN single point with band energies, 3 runs (6 atoms, 8×8×8 k-mesh): from 11 s (bands at 111 k-points) to 17 s (bands at 320 k-points) on 4 vCPUs (AMD EPYC), summing to 42 s.", "BoltzTraP2, band interpolation and Boltzmann transport, 2 runs (6 atoms): 5 s (4 bands, 111 irreducible k-points) and 6 s (5 bands, 264 irreducible k-points) on 4 vCPUs (AMD EPYC).", "Together these used 3.5 vCPU-minutes."]}}